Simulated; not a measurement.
{"formula": "Sr2Au3Zn4Ga", "space_group": "P-4m2", "property": "relaxed structure and formation energy", "method": {"name": "r²SCAN", "program": "our DFT code", "known_error": "On alloys and other crystals with few anions or none in our tests, it missed measured formation enthalpies by 0.05 eV per atom and volumes by 1.5% on average. Its competing phases and elements may have used any of our builds. Put on one zero, their energies agreed within 0.13 meV per atom in nine of ten, but about one magnetic run in fifty ended in another state."}, "notes": ["A learned potential took the relaxation's first steps, and DFT finished it. No distortion of lower symmetry was looked for, except any that an order of spins or orbitals brings, so the crystal may be unstable against one.", "The values with spin–orbit coupling rest on a further run, with no atom moved. All the others leave it out. In our tests on six compounds, our DFT code and VASP differed by 0.01 eV per atom on average in the coupling's effect on the formation energy.", "The hull is built from a list of measured and predicted phases of these elements, in the same method. Most of those were relaxed by a learned potential and then loosely by DFT, which in a few left the potential's cell as it was.", "In our tests the cohesive energies of 22 transition metals missed by 0.4 eV per atom on average, and a compound carries its elements' errors in proportion.", "The states at the Fermi level are averaged over about 0.1 eV.", "A label such as Au1 counts that element's sites, in the structure's order.", "The formation energy is relative to fcc Sr (ferromagnetic in r²SCAN, unlike the real metal; the moments lower that metal by about 8 meV per Sr atom), fcc Au, hcp Zn and α-Ga.", "Our list of phases has no other structure of this formula, so none was compared."], "values": {"formation_energy_eV_per_atom": -0.511, "energy_above_hull_meV_per_atom": 16, "cohesive_energy_eV_per_atom": 2.77, "band_gap_eV": 0.0, "states_at_fermi_level_per_eV_per_atom": 0.45, "unenhanced_sommerfeld_coefficient_mJ_per_K2_per_mol_of_atoms": 1.06, "density_g_per_cm3": 8.68, "volume_Å3_per_atom": 20.99, "magnetic_order": "none", "formation_energy_with_spin_orbit_eV_per_atom": -0.522, "band_gap_with_spin_orbit_eV": 0.0, "states_at_fermi_level_with_spin_orbit_per_eV_per_atom": 0.45, "dimensions_of_bonding": 3, "is_polar": false, "nearest_neighbours_Å": {"Au–Zn": 2.59, "Zn–Ga": 2.6, "Sr–Zn": 3.37}, "neighbours": {"Sr": "8 Zn (4 at 3.37 and 4 at 3.51 Å), 6 Au (4 at 3.38 and 2 at 3.46 Å) and 2 Ga at 3.46 Å", "Au1": "4 Zn at 2.60 Å, 4 Ga at 3.12 Å and 4 Sr at 3.46 Å [distorted cuboctahedron]", "Au2": "5 Zn (1 at 2.59 and 4 at 2.63 Å) and 4 Sr at 3.38 Å", "Zn1 and Zn2": "4 Au at 2.63 Å, 4 Zn at 3.12 Å and 4 Sr at 3.51 Å [distorted cuboctahedron]", "Zn3": "3 Au (1 at 2.59 and 2 at 2.60 Å), 2 Ga at 2.60 Å and 4 Sr at 3.37 Å", "Ga": "4 Zn at 2.60 Å, 4 Au at 3.12 Å and 4 Sr at 3.46 Å [distorted cuboctahedron]"}, "lowest_mixture_of_other_formulas": [{"formula": "SrAu2Zn2", "space_group": "I4/mmm", "share_of_atoms": 0.568, "formation_energy_eV_per_atom": -0.558, "structure_is_from": "OQMD"}, {"formula": "Sr4Zn51", "space_group": "R-3", "share_of_atoms": 0.186, "formation_energy_eV_per_atom": -0.219, "structure_is_from": "the Materials Project"}, {"formula": "SrAuGa", "space_group": "Imm2", "share_of_atoms": 0.178, "formation_energy_eV_per_atom": -0.726, "structure_is_from": "OQMD"}, {"formula": "SrAuGa3", "space_group": "Cmcm", "share_of_atoms": 0.068, "formation_energy_eV_per_atom": -0.593, "structure_is_by_analogy": true}], "energy_above_that_mixture_meV_per_atom": 16}, "structure": {"cell": {"a": 4.408, "c": 10.802}, "sites": [["Sr", "2g", 0, 0.5, 0.247], ["Au", "1a", 0, 0, 0], ["Au", "2g", 0, 0.5, 0.6321], ["Zn", "1c", 0.5, 0.5, 0.5], ["Zn", "1d", 0, 0, 0.5], ["Zn", "2g", 0, 0.5, 0.8718], ["Ga", "1b", 0.5, 0.5, 0]], "relaxed_in": "r²SCAN", "before_relaxation": {"source": "a calculated one from the Alexandria database", "space_group": "P-4m2", "cell": {"a": 4.467, "c": 10.935}, "sites": [["Sr", "2g", 0, 0.5, 0.2471], ["Au", "1a", 0, 0, 0], ["Au", "2g", 0, 0.5, 0.6328], ["Zn", "1c", 0.5, 0.5, 0.5], ["Zn", "1d", 0, 0, 0.5], ["Zn", "2g", 0, 0.5, 0.8712], ["Ga", "1b", 0.5, 0.5, 0]]}}, "notes_on_the_results": {"notes": ["No lower state came from starting with parallel spins."]}, "run_times": {"relaxation_and_ground_state": ["The learned potential PET-MAD, first guess at the structure, which DFT may not use (10 atoms): 11 s on 4 vCPUs (AMD EPYC).", "Our DFT code, r²SCAN single point, 5 runs (10 atoms): from 12 s (144 k-points, light settings) to 29 s (432 k-points) on 4 vCPUs (AMD EPYC), summing to 1.8 min.", "Our DFT code, r²SCAN relaxation, 2 runs (10 atoms): 12 s (196 k-points, 4 steps) and 19 s (432 k-points, 5 steps) on 16 vCPUs (AMD EPYC).", "Our DFT code, r²SCAN single point with band energies (10 atoms, 256 k-points, bands at 121 k-points): 17 s on 16 vCPUs (AMD EPYC).", "Our DFT code, r²SCAN single point with density of states (10 atoms, 147 k-points, 1,176-point k-mesh for the density of states): 11 s on 16 vCPUs (AMD EPYC).", "Our DFT code, r²SCAN+SOC single point with density of states (10 atoms, 147 k-points, 1,176-point k-mesh for the density of states): 48 s on 16 vCPUs (AMD EPYC).", "Together these used 36 vCPU-minutes."]}}